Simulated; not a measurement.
{"formula": "Ba2LaZn2TaO8", "space_group": "P4/mmm", "property": "spin–orbit splittings at the band edges", "method": {"name": "r²SCAN with spin–orbit coupling", "program": "dft", "known_error": "In our tests on 11 semiconductors with no atom heavier than tellurium, r²SCAN's split-off energies were typically 5% under the measured ones (in Carrier and Wei, arXiv:cond-mat/0403409), while its gaps are usually too narrow, and its spin splittings have had only one test against measurement (Sakano et al., arXiv:1205.3005)."}, "notes": ["The bands, and so the gap, were made self-consistent with spin–orbit coupling, with no atom moved.", "The crystal has an inversion, which with time reversal keeps every level twofold, so no band's spins are split.", "The remaining notes are on the crystal's structure and ground state.", "The gap of an oxide of Zn, Cd, In or tetravalent Sn in r²SCAN is often half the real one."], "values": {"r²SCAN_gap_without_the_coupling_eV": 0.27, "r²SCAN_gap_with_the_coupling_eV": 0.26, "valence_top_at": "A", "conduction_bottom_at": "Z", "valence_spin_splitting_meV": 0, "valence_spin_splitting_coefficient_α_eV_Å": 0, "conduction_spin_splitting_meV": 0, "conduction_spin_splitting_coefficient_α_eV_Å": 0}, "structure": {"cell": {"a": 4.037, "c": 11.829}, "sites": [["Ba", "2g", 0, 0, 0.3032], ["La", "1a", 0, 0, 0], ["Zn", "2h", 0.5, 0.5, 0.1579], ["Ta", "1d", 0.5, 0.5, 0.5], ["O", "2e", 0, 0.5, 0.5], ["O", "2h", 0.5, 0.5, 0.3351], ["O", "4i", 0, 0.5, 0.1316]], "relaxed_in": "r²SCAN", "starting_structure": "a calculated one from the Open Quantum Materials Database"}, "ground_state": {"method": "r²SCAN", "program": "dft", "energy_above_hull_meV_per_atom": 30, "magnetic_order": "none"}, "notes_on_the_results": {"notes": ["Without the coupling, neither edge is a threefold level that lies clear of the other bands, so no split-off energy is given."]}, "run_times": {"this_property": ["r²SCAN+SOC single point with band energies (14 atoms, 100 k-points, with a search for the band edges over many further k-points): 11 s on 16 vCPUs (AMD EPYC)."]}}